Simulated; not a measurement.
{"formula": "Rb2PmSmTe4", "space_group": "P2/m", "property": "relaxed structure and formation energy", "method": {"name": "r²SCAN+rVV10", "program": "our DFT code"}, "notes": ["A learned potential took the relaxation's first steps, and DFT finished it. No distortion of lower symmetry was looked for, except any that an order of spins or orbitals brings, so the crystal may be unstable against one.", "The values with spin–orbit coupling rest on a further run, with no atom moved. All the others leave it out. In our tests on six compounds, our DFT code and VASP differed by 0.01 eV per atom on average in the coupling's effect on the formation energy.", "The hull is built from a list of measured and predicted phases of these elements, in the same method. Most of those were relaxed by a learned potential and then loosely by DFT, which in a few left the potential's cell as it was.", "The density takes Pm's mass number as 145.", "A label such as Rb1 counts that element's sites, in the structure's order.", "The formation energy is relative to bcc Rb, double hcp Pm, rhombohedral Sm and trigonal Te.", "Our list of phases has no other structure of this formula, so none was compared.", "Pm and Sm are calculated as trivalent, with their 4f electrons held in the core, so those moments and levels are left out. Their PAW files are pslibrary's, regenerated with an added f projector that was set by agreement with VASP.", "Holding 4f in the core leaves false steps in formation energy from one lanthanide to the next. The energy above the hull mostly cancels these steps. A frozen 4f shell overstates the lanthanides' contraction. In our r²SCAN tests against measured cells, insulators' volumes were typically 2% too large with Pr or Nd and 1 to 2% too small with Dy to Tm, against 0.5% too large with Y, La or Lu. Sm's empty 4f level may really lie below the conduction band, and narrow the gap.", "Promethium has no stable isotope, so this crystal is radioactive.", "The gap in r²SCAN+rVV10 is typically 20 to 30% too narrow, by our tests.", "With spin–orbit coupling a gap in r²SCAN+rVV10 is usually too narrow, so it needn't be nearer the real one than the gap without.", "Its values with spin–orbit coupling are our DFT code's without it, plus the changes that VASP finds in r²SCAN, since our DFT code can't add it with our PAW files that hold 4f electrons in the core."], "structure": {"cell": {"a": 7.911, "b": 4.567, "c": 8.849, "beta": 107.34}, "sites": [["Rb", "1a", 0, 0, 0], ["Rb", "1e", 0.5, 0.5, 0], ["Pm", "1f", 0, 0.5, 0.5], ["Sm", "1g", 0.5, 0, 0.5], ["Te", "2m", 0.2368, 0, 0.7066], ["Te", "2n", 0.266, 0.5, 0.2941]], "relaxed_in": "r²SCAN+rVV10", "before_relaxation": {"source": "a calculated one from the Alexandria database", "space_group": "P2/m", "cell": {"a": 7.988, "b": 4.614, "c": 8.972, "beta": 107.26}, "sites": [["Rb", "1a", 0, 0, 0], ["Rb", "1e", 0.5, 0.5, 0], ["Pm", "1f", 0, 0.5, 0.5], ["Sm", "1g", 0.5, 0, 0.5], ["Te", "2m", 0.2356, 0, 0.7037], ["Te", "2n", 0.2667, 0.5, 0.2968]]}}, "values": {"formation_energy_eV_per_atom": -1.67, "energy_above_hull_meV_per_atom": 0, "band_gap_eV": 1.53, "gap_is_direct": true, "least_direct_gap_eV": 1.53, "density_g_per_cm3": 5.31, "volume_Å3_per_atom": 38.15, "magnetic_order_without_4f_moments": "none", "formation_energy_with_spin_orbit_eV_per_atom": -1.656, "band_gap_with_spin_orbit_eV": 1.23, "least_direct_gap_with_spin_orbit_eV": 1.23, "dimensions_of_bonding": 3, "is_polar": false, "nearest_neighbours_Å": {"Sm–Te": 3.15, "Pm–Te": 3.17, "Rb–Te": 3.62}, "neighbours": {"Rb1": "6 Te at 3.63 Å [RbTe₆ octahedron, angles 78 to 102°]", "Rb2": "6 Te at 3.62 Å [RbTe₆ octahedron, angles 78 to 102°]", "Pm": "6 Te at 3.17 Å [PmTe₆ octahedron]", "Sm": "6 Te at 3.15 Å [SmTe₆ octahedron]", "Te1": "1 Sm at 3.15 Å, 2 Pm at 3.17 Å and 3 Rb (2 at 3.62 and 1 at 3.63 Å)", "Te2": "2 Sm at 3.15 Å, 1 Pm at 3.17 Å and 3 Rb (1 at 3.62 and 2 at 3.63 Å)"}, "lowest_mixture_of_other_formulas": [{"formula": "RbPmTe2", "space_group": "R-3m", "share_of_atoms": 0.5, "formation_energy_eV_per_atom": -1.67, "structure_is_by_analogy": true}, {"formula": "RbSmTe2", "space_group": "R-3m", "share_of_atoms": 0.5, "formation_energy_eV_per_atom": -1.669, "structure_is_from": "the Materials Project"}], "energy_above_that_mixture_meV_per_atom": 0}, "notes_on_the_results": {"notes": ["Through its 6 Te, Pm shares edges with 2 Pm and 4 Sm. Through its 6 Te, Sm shares edges with 4 Pm and 2 Sm. That count leaves out Rb.", "No moments survive from a start with parallel spins.", "The band gap is direct, at Γ. The conduction bands are as low at the zone-boundary point k = (0.5, 0.5, −0.5), to within 0.01 eV. Here k is in the reciprocal axes of the conventional cell.", "In VASP's r²SCAN, the gap with spin–orbit coupling is 1.27 eV, against 1.57 eV without it. Its band edges weren't searched for again with spin–orbit coupling, so its gap with that may be too wide."], "on_the_method": {"known_error": "On compounds with a large volume per atom in our tests, it missed measured formation enthalpies by 0.06 eV per atom and volumes by 1.7% on average. Its competing phases and elements may have used any of our builds. Put on one zero, their energies agreed within 0.13 meV per atom in nine of ten, but about one magnetic run in fifty ended in another state."}}, "run_times": {"relaxation_and_ground_state": ["The learned potential PET-OMat, first guess at the structure, which DFT may not use (8 atoms): 8 s on 4 vCPUs (AMD EPYC).", "Our DFT code, r²SCAN+rVV10 single point (8 atoms, 32 k-points, spin-polarised): 25 s on 4 vCPUs (Intel Xeon).", "Our DFT code, r²SCAN+rVV10 relaxation (8 atoms, 32 k-points, 6 steps): 26 s on 4 vCPUs (Intel Xeon).", "Our DFT code, r²SCAN+rVV10 relaxation (8 atoms, 140 k-points, 3 steps): 17 s on 16 vCPUs (Intel Xeon).", "Our DFT code, r²SCAN+rVV10 single point with band energies (8 atoms, 32 k-points, bands at 88 k-points): 11 s on 16 vCPUs (Intel Xeon).", "Our DFT code, r²SCAN+rVV10 single point with band energies (8 atoms, 32 k-points, bands at 19 k-points): 18 s on 4 vCPUs (Intel Xeon)."]}}